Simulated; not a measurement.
{"formula": "MnRuPdAl", "space_group": "F-43m", "property": "Mössbauer parameters", "of": {"nucleus": "99Ru"}, "method": {"name": "r²SCAN", "program": "dft", "known_error": "In our tests its isomer shifts missed 11 measured ones by 0.06 mm/s on average, of a range of 1.9."}, "notes": ["The parameters are for atoms at rest. Velocities are for the γ ray of 89.4 keV. The coupling is eQVzz, for the excited level's tabulated quadrupole moment Q of +231 mb (Stone, IAEA, INDC(NDS)-0833, 2021).", "The hyperfine field rests on the calculated magnetic order, leaves out its orbital and dipolar parts, which can be as large, and isn't given as a value. In our tests on two oxides, with parallel spins, it was 0.9 and 2.9 times the measured one.", "The isomer shift is against Ru metal, from the density at the nucleus by a straight line that is fitted to the measured shifts of 11 sites. Four of those are complex ions, which we calculated in salts of our own choice. We haven't compared this nucleus's calculated couplings with measured ones.", "The gradients are those of the magnetic state, whose order, uneven filling of the orbitals or slight distortion can give a site a gradient or an asymmetry that the structure's symmetry forbids.", "The remaining notes are on the crystal's structure and ground state.", "r²SCAN can give a metal moments that are too large, or that the real one lacks, and can choose the wrong order."], "caution": "The crystal's structure or ground state is in some doubt; see the notes after the results.", "structure": {"cell": {"a": 6.052}, "sites": [["Mn", "4a", 0, 0, 0], ["Ru", "4c", 0.25, 0.25, 0.25], ["Pd", "4d", 0.75, 0.75, 0.75], ["Al", "4b", 0.5, 0.5, 0.5]], "relaxed_in": "r²SCAN", "starting_structure": "a calculated one from the Alexandria database"}, "values": {"sites": {"Ru": {"isomer_shift_mm_per_s": -0.45, "quadrupole_coupling_mm_per_s": 0.02, "Vzz_1e21_V_per_m2": 0.3, "asymmetry": 0, "Vzz_axis": "along ⟨111⟩ (along its bonds to Al and Mn)", "contact_hyperfine_field_T": null}}}, "ground_state": {"method": "r²SCAN", "program": "dft", "energy_above_hull_meV_per_atom": 76, "magnetic_order": "antiferromagnetic"}, "notes_on_the_results": {"notes": ["At Ru the calculation gives a contact hyperfine field of size 8.4 T.", "By Löwdin's projections, Ru's d orbitals hold 7.70 electrons, and dxy + dx²−y² − (dxz + dyz)/2 − dz² is +0.01, with z along the axis of Vzz. These counts move charge from anions to cations, so they compare only between sites with like neighbours, and to about 0.03 electron. A positive imbalance makes Vzz more positive, but uneven p orbitals, which aren't counted, often outweigh it.", "The structure's symmetry would allow no gradient at Ru, but the magnetic order, or a distortion too slight to be shown, breaks that symmetry.", "The remaining notes are on the crystal's structure and ground state.", "In its magnetic order, a distortion shifts atoms by up to 0.01 Å, which is averaged out in the structure that is given."]}, "run_times": {"this_property": ["r²SCAN single point with electric field gradients, 2 runs (8 atoms, spin-polarised): 28 s (1,728 k-points) and 45 s (4,000 k-points) on 16 vCPUs (AMD EPYC).", "r²SCAN single point (8 atoms, 864 k-points, spin-polarised): 59 s on 4 vCPUs (AMD EPYC).", "Together these used 23 vCPU-minutes."]}}